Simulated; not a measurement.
{"formula": "Rb2NbI4Br2", "space_group": "C2/m", "property": "refractive index and optical absorption", "method": {"name": "r²SCAN+rVV10 by independent particles, moved to HSE06's gap, without excitons, local fields, phonons or spin–orbit coupling", "program": "dft", "known_error": "We have no test on magnets, and in our tests on 54 other crystals with direct gaps over 1.2 eV, it missed the refractive index measured below the gap by 3% on average."}, "notes": ["Spin–orbit coupling, which is left out, may change the gap and this spectrum.", "The onsets share the error of HSE06's gap. In our one test on a magnet of a 4d or 5d metal HSE06's gap was about 2 eV wider than the measured one, and in 44 magnetic insulators of 3d metals it missed by 0.7 eV on average.", "The remaining notes are on the crystal's structure and ground state.", "Without a U, the gap in r²SCAN+rVV10 of a compound with moments on an open d shell can be several times too narrow.", "r²SCAN+rVV10 can choose the wrong magnetic order, or give one to a crystal that really has none."], "caution": "Some of these results are doubtful; see the notes after them.", "structure": {"cell": {"a": 9.968, "b": 11.762, "c": 7.651, "beta": 130.98}, "sites": [["Rb", "4g", 0, 0.2246, 0], ["Nb", "2c", 0, 0, 0.5], ["I", "4h", 0, 0.2417, 0.5], ["I", "4i", 0.2842, 0, 0.9851], ["Br", "4i", 0.2196, 0, 0.4377]], "relaxed_in": "r²SCAN+rVV10", "starting_structure": "a calculated one, made by putting other elements into a structure from the Materials Project or the Crystallography Open Database and relaxing it with the learned potential PET-OMat"}, "values": {"refractive_index_at_long_wavelengths": 2.13, "electronic_permittivity": 4.53, "refractive_index_at_589_nm": 2.34, "refractive_index_at_589_nm_by_polarisation": {"along b": 2.28, "at 7° from c": 2.32, "nearly perpendicular to the bc plane": 2.41}, "birefringence_at_long_wavelengths": 0.055, "birefringence_at_589_nm": 0.13, "abbe_number": null, "onset_of_direct_absorption_at_1_per_μm_eV": 2.6, "onset_above_band_gap_eV": 1.1, "onset_of_direct_absorption_at_10_per_μm_eV": 2.73, "direct_absorption_at_589_nm_per_μm": 0.17, "efficiency_of_an_ideal_solar_cell_0.5_μm_thick_by_direct_absorption_percent": 12.8}, "ground_state": {"method": "r²SCAN+rVV10", "program": "dft", "energy_above_hull_meV_per_atom": 0, "magnetic_order": "antiferromagnetic"}, "notes_on_the_results": {"notes": ["Every transition is moved up by 0.96 eV, which makes the least direct gap 1.51 eV, as in HSE06. That is also its band gap.", "The transition across r²SCAN+rVV10's least direct gap is forbidden or nearly so: its Kane energy 2|p|²/m is under 0.01 eV. No transition at that point up to 3.0 eV higher has a mean Kane energy of 1 eV.", "Direct absorption that is under 1 per μm, but can still matter in a thick piece, begins at the least direct gap of 1.51 eV.", "Some polarisation reaches 1 per μm at 1.73 eV, but from 1.82 to 2.54 eV none does, and only at 2.66 eV do they all. The first polarisation lies along b and the last along b, 0° apart. In between, the strongest absorption falls back to 0.09 per μm, at 2.00 eV.", "Up to 9 eV, the mean ε₂, smoothed by 0.1 eV, has peaks of 4.2 at 2.9 eV, 3.4 at 3.3 eV and 4.2 at 5.2 eV.", "Light of 589 nm lies above the direct gap, so the index there is the real part of a complex one, which we haven't tested and which can change fast with the wavelength. The mean index rises by 0.3788 from 656 to 486 nm, for an Abbe number of 3.5, which doesn't count, since the crystal absorbs at or near those wavelengths.", "Sunlight (AM1.5G) offers 28.7 mA/cm² above the band gap of 1.51 eV, of which a film 500 nm thick on a mirror, with no reflection at its front, absorbs 11.7. With only the radiative loss of a perfect absorber with that gap, a film's efficiency would be 12.8%. That is as uncertain as the absorption near the edge.", "The shift exceeds the gap that it corrects, so the strength of the absorption near the edge is uncertain. Where that absorption is strong, the index is uncertain too, even at long wavelengths. In a magnet one shift for all transitions is crude, and those within an ion's own shell, which colour many such crystals, are missing. If p, d or f levels of I form a band edge, spin–orbit coupling mixes them, which can brighten a weak or forbidden transition, though not one that parity forbids, and can shrink the spread between polarisations.", "A weaker band lies below the main absorption, and the onset at 1 per μm may be either's."]}, "run_times": {"this_property": ["HSE06 single point with band energies (18 atoms, 16 k-points, bands at 4 k-points, spin-polarised): 37 s on 32 vCPUs (AMD EPYC).", "r²SCAN+rVV10 single point with independent-particle optics (18 atoms, 64 k-points, 237 bands, k·p interpolation between the k-points, spin-polarised): 2.4 min on 16 vCPUs (Intel Xeon).", "r²SCAN+rVV10 single point with independent-particle optics (18 atoms, 64 k-points, 1 k-point for the optics, 41 empty bands, spin-polarised): 94 s on 16 vCPUs (Intel Xeon).", "Together these used 84 vCPU-minutes."]}}